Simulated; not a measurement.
{"property": "migration barrier of a dopant or an impurity", "host": "W", "host_structure": "bcc", "guest": "He", "defect": "interstitial He", "definition": "The highest point of the lowest path that was found on which the guest can travel without end in at least one direction, counted from the defect's lowest form (a form is a relaxed local minimum). As for diffusion in equilibrium, the path needn't pass through that form, though a guest that starts there has to get out of it first. The guest may take a host atom's site while that atom stays beside it (within 3.3 Å for the lowest form, unless the path has a lower one, and about 4.7 Å on the way). It leaves out the energy to form the defect, and any trapping at others.", "method": "Plane-wave PAW DFT in our DFT code, on the host's r²SCAN lattice, with the supercell fixed and all atoms free. Forms were relaxed from many starts and joined by climbing-image elastic bands, in r²SCAN at 420 eV, in 128 sites with 2×2×2 k-points. In all it took 17 relaxations and 13 bands in r²SCAN. r²SCAN's barrier is from single points on the deciding structures, at 520 eV with 4×4×4 k-points. It has no spin polarisation. There is no zero-point, thermal, spin–orbit or added dispersion term.", "known_errors": "r²SCAN missed 13 measured barriers of H, C, N and O in elemental metals by 0.18 eV on average (at worst 0.60 too high). No compound was checked. The search can miss a lower form or path. A second one, with other random starts and twice the effort, moved 3 of 97 barriers by over 0.1 eV. VASP, on the same structures, came within 0.02 eV of 18 r²SCAN barriers of closed-shell defects in hosts with a gap, on average, and 0.11 at worst.", "migration_barrier_eV": {"r2SCAN": 0.09}, "r2SCAN_barrier_is_for_travel": "in all three dimensions", "directions": {"about": "These are r²SCAN's as relaxed, and those by extent count from form A. Directions and planes are in the conventional cell, and stand for their equivalents, which together may span more dimensions than one path does. All but the lowest had a lighter search, and so are upper bounds.", "r2SCAN_barriers_by_extent_of_travel_eV": {"in all three dimensions": 0.08}}, "path": {"about": "Structures and energies here are r²SCAN's as relaxed, before the final single points, and energies count from form A. A letter stands for all of a form's copies by symmetry, and a hop may be taken either way. Up to five of the lowest forms are listed, with those on the path. Other atoms than those named may lie well off their sites.", "forms": {"A": {"r2SCAN_energy_eV": 0.0, "is": "He between the sites. Nearest to the guest are 4 W at 1.92 Å."}}, "hops": [{"hop": 1, "between": ["A", "A"], "largest_moves": "He by 1.1 Å", "r2SCAN_energies_along_it_eV": [0.0, 0.04, 0.08, 0.07, 0.0], "is_the_highest": true}], "a_sequence_of_hops_that_repeats": [1], "at_the_highest_saddle": "Nearest to the guest are 3 W at 1.81 to 1.87 Å."}, "r2SCAN_as_relaxed_by_sites_in_the_supercell_eV": {"128": 0.07}, "structures": {"about": "The cells are the host's r²SCAN ones. The atoms are those within 4.5 Å of the guest, in Å from it, as r²SCAN relaxed them. The saddle needn't lie beside the lowest form.", "space_group": "Im-3m (229)", "conventional_cell_ang": [[3.169, 0.0, 0.0], [0.0, 3.169, 0.0], [0.0, 0.0, 3.169]], "supercell_ang": [[0.0, 12.676, 0.0], [12.676, 0.0, 0.0], [0.0, 0.0, -12.676]], "lowest_form": ["He 0.00 0.00 0.00", "W 1.72 0.00 0.86", "W 0.00 1.72 -0.86", "W 0.00 -1.72 -0.86", "W -1.72 0.00 0.86", "W 0.00 1.59 2.38", "W 1.59 0.00 -2.38", "W -1.59 0.00 -2.38", "W 0.00 -1.59 2.38", "W 3.17 1.59 -0.80", "W 1.59 3.17 0.80", "W 3.17 -1.59 -0.80", "W -1.59 3.17 0.80", "W 1.59 -3.18 0.80", "W -3.18 1.59 -0.80", "W -1.59 -3.18 0.80", "W -3.18 -1.59 -0.80", "W 1.59 0.00 3.98", "W 0.00 1.59 -3.98", "W -1.59 0.00 3.98", "W 0.00 -1.59 -3.98", "W 3.18 1.59 2.39", "W 1.59 3.18 -2.39", "W 3.18 -1.59 2.39", "W -1.59 3.18 -2.39", "W 1.59 -3.19 -2.39", "W -3.19 1.59 2.39", "W -3.19 -1.59 2.39", "W -1.59 -3.19 -2.39"], "highest_saddle": ["He 0.00 0.00 0.00", "W 1.28 0.00 1.28", "W -0.49 1.74 -0.49", "W -0.49 -1.74 -0.49", "W -2.09 0.00 1.17", "W 1.17 0.00 -2.09", "W -2.03 0.00 -2.03", "W -0.45 1.59 2.72", "W 2.72 1.59 -0.45", "W -0.45 -1.59 2.72", "W 2.72 -1.59 -0.45", "W 1.15 3.17 1.14", "W 1.15 -3.18 1.14", "W -2.04 3.18 1.14", "W 1.14 3.18 -2.05", "W -2.04 -3.19 1.14", "W 1.14 -3.19 -2.05", "W -3.63 1.59 -0.45", "W -0.45 1.59 -3.63", "W -3.63 -1.59 -0.45", "W -0.45 -1.59 -3.63", "W 2.75 1.60 2.75", "W 2.75 -1.60 2.75", "W -2.05 3.19 -2.05", "W -2.05 -3.19 -2.05", "W 1.14 0.00 4.33", "W 4.33 0.00 1.14"]}, "warnings_in_any_run_including_those_set_aside": {"cutoff_below_recommended": "The cutoff of 520 eV is below the recommended 700 eV."}, "run_times": ["a stretch of the search, which is many r²SCAN relaxations and elastic bands, in our DFT code, 3 runs (129 atoms): 788 to 6,239 s each on 32 vCPUs (AMD EPYC).", "r²SCAN single point, at the higher cutoff and on the finer mesh, in our DFT code, 2 runs (129 atoms): 333 to 372 s each on 16 vCPUs (AMD EPYC).", "r²SCAN single point, at the higher cutoff and on the finer mesh, in our DFT code, 2 runs (129 atoms): 481 to 492 s each on 32 vCPUs (AMD EPYC)."]}